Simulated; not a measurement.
{"formula": "CaIn2TiO6", "space_group": "R3", "property": "lattice thermal conductivity", "of": {"temperature_K": 600}, "method": {"name": "the phonons' Boltzmann equation with three-phonon, four-phonon and isotope scattering, and wave-like tunnelling between branches, on forces from r²SCAN", "program": "The DFT code, phono3py 4.13 and FourPhonon 1.3, with our own scripts for the force constants", "known_error": "In our test of r²SCAN near 300 K on 7 crystals with such strongly damped phonons, it was typically a factor of 1.4 from the measured value, and mostly too low."}, "notes": ["The crystal is taken as perfectly ordered, and any mixing of its elements on one kind of site, as in a solid solution, would usually lower the conductivity, and greatly if their masses differ widely.", "The conductivity is a mean over directions, for the perfect lattice as it is at 0 K, whether or not that survives to this temperature.", "The force constants were fitted to the forces in 142 randomly displaced supercells, with Born charges found by perturbation theory with r²SCAN.", "The strongest bonds set the cubic forces' share, which says little of a loosely held atom.", "The carriers' medians are weighted by the heat that each mode carries, and that of the free path needn't be the product of the other two. These medians follow whichever modes still carry the heat, so more scattering can raise them.", "Branches are counted from the lowest at each wavevector.", "The phonons' mesh has 1,089 wavevectors, and a listed mode's share of the heat is that of all its equivalent wavevectors together. The modes nearest Γ also stand for the longer waves that the mesh misses, so their shares, and those of the lowest frequencies, depend on the mesh.", "Tunnelling between branches is in the conductivity, and is left out of the shares of the heat and of the medians.", "An element's sites are numbered in the order in which the structure lists them.", "Wavevectors q are in the reciprocal axes of the conventional cell.", "The remaining notes are on the crystal's structure and ground state.", "In a wide-gap oxide of Ti, V, Nb, Ta, Mo or W, the gap in r²SCAN is typically 0 to 15% below the measured edge of absorption, by our tests."], "caution": "Some of these results are doubtful; see the notes after them.", "structure": {"cell": {"a": 5.449, "c": 14.524}, "sites": [["Ca", "3a", 0, 0, 0], ["In", "3a", 0, 0, 0.2178], ["In", "3a", 0, 0, 0.7209], ["Ti", "3a", 0, 0, 0.5118], ["O", "9b", 0.0282, 0.338, 0.1181], ["O", "9b", 0.0676, 0.6858, 0.2745]], "relaxed_in": "r²SCAN", "starting_structure": "a calculated one from the Alexandria database"}, "values": {"conductivity_W_per_m_K": 3.7, "conductivity_by_axis_W_per_m_K": {"a": 3.8, "b": 3.8, "c": 3.5}, "isotopically_pure_conductivity_W_per_m_K": 3.7, "conductivity_in_100_nm_grains_W_per_m_K": 2.7, "conductivity_by_axis_within_one_100_nm_grain_W_per_m_K": {"a": 2.8, "b": 2.8, "c": 2.6}, "frequency_below_which_heat_is_carried_in_100_nm_grains_cm-1": {"50%": 69, "90%": 204}, "percent_of_heat_by_the_lowest_three_branches_in_100_nm_grains": 81, "lattice_thermal_diffusivity_mm2_per_s": 1.2, "isochoric_heat_capacity_MJ_per_m3_K": 3.12, "heat_carriers": {"median_free_path_nm": 32, "median_speed_km_per_s": 3.3, "median_lifetime_ps": 8.1, "percent_of_heat_capacity_that_carries_half_the_heat": 0.37}, "frequency_below_which_heat_is_carried_cm-1": {"50%": 62, "90%": 144}, "percent_of_heat_by_frequency_cm-1": {"0 to 25": 9, "25 to 50": 35, "50 to 75": 22, "75 to 100": 18, "100 to 125": 4, "125 to 150": 3, "150 to 175": 1, "175 to 200": 1, "200 to 225": 2, "over 225": 5}, "percent_of_heat_by_branch": {"1": 22, "2": 34, "3": 31, "4": 2, "5": 1, "6": 2, "7 to 30": 8}, "modes_that_carry_the_most_heat": [{"branch": 3, "at": "q = (1/11, 0, 0)", "equivalent_wavevectors": 6, "frequency_cm-1": 46, "speed_km_per_s": 7.0, "lifetime_ps": 21, "percent_of_heat": 9.7}, {"branch": 2, "at": "q = (1/11, 0, 0)", "equivalent_wavevectors": 6, "frequency_cm-1": 24, "speed_km_per_s": 3.8, "lifetime_ps": 34, "percent_of_heat": 4.7}, {"branch": 3, "at": "q = (0, 0, 1/3)", "equivalent_wavevectors": 2, "frequency_cm-1": 47, "speed_km_per_s": 6.0, "lifetime_ps": 28, "percent_of_heat": 4.4}, {"branch": 3, "at": "q = (1/11, 0, 1/3)", "equivalent_wavevectors": 6, "frequency_cm-1": 65, "speed_km_per_s": 6.2, "lifetime_ps": 9.3, "percent_of_heat": 3.5}, {"branch": 2, "at": "q = (1/11, 0, 1/3)", "equivalent_wavevectors": 6, "frequency_cm-1": 35, "speed_km_per_s": 3.5, "lifetime_ps": 27, "percent_of_heat": 3.2}, {"branch": 2, "at": "q = (0, 1/11, 1/3)", "equivalent_wavevectors": 6, "frequency_cm-1": 36, "speed_km_per_s": 3.5, "lifetime_ps": 22, "percent_of_heat": 2.7}, {"branch": 1, "at": "q = (0, 1/11, 1/3)", "equivalent_wavevectors": 6, "frequency_cm-1": 33, "speed_km_per_s": 3.5, "lifetime_ps": 22, "percent_of_heat": 2.7}, {"branch": 1, "at": "q = (1/11, 0, 0)", "equivalent_wavevectors": 6, "frequency_cm-1": 20, "speed_km_per_s": 3.1, "lifetime_ps": 29, "percent_of_heat": 2.7}], "heat_capacity_weighted_anharmonic_linewidth_percent_of_frequency": 5.5, "cubic_forces_at_classical_thermal_displacements_percent_of_harmonic": 23, "four_phonon_percent_of_heat_carrying_phonons_scattering": 10, "tunnelling_percent_of_conductivity": 17}, "ground_state": {"method": "r²SCAN", "program": "dft", "energy_above_hull_meV_per_atom": 95, "magnetic_order": "none"}, "notes_on_the_results": {"notes": ["The conductivity would be 9% higher without four-phonon scattering, and unchanged in the relaxation-time approximation.", "Our own correction for the longest sound waves, which phono3py's mesh samples poorly, gives 14% of the conductivity.", "The grains' walls are taken to scatter every phonon. The conductivity in grains includes 0.64 W/(m K) of tunnelling, which was calculated again with the walls' scattering added to the modes' widths. The values by axis within one grain include tunnelling.", "Tunnelling isn't calculated again for the mean values without four-phonon scattering and with one isotope of each element, but is held at 0.64 W/(m K).", "By the fitted force constants, the lowest optical mode at Γ is 129 cm⁻¹, moving the atoms mostly along c, with 75% of its kinetic energy on In (50% on In1 and 25% on In2) and 13% on Ti; and the lowest mode of the waves that double the cell, at q = (1/2, 0, 1/2), is 78 cm⁻¹, with 56% of its kinetic energy on In (33% on In2 and 24% on In1), 24% on O (16% on O2) and 11% on Ca. A mode can be low because its atoms are heavy, so these shares needn't show which atom is held most loosely.", "At 600 K its phonons are strongly damped. Heat then also shifts their frequencies, which is left out, and can change the value by a third or more.", "A separate calculation of its harmonic spectrum, by frozen waves, found no imaginary mode at its own wavevectors."]}, "run_times": {"this_property": ["Drawing of randomly displaced supercells: 2 s on 4 vCPUs (AMD EPYC).", "r²SCAN single point, 116 runs: from 8 s (30 atoms, 9 k-points) to 45 s (50 atoms, 2×2×2 k-mesh) on 4 vCPUs (Intel Xeon), summing to 46 min.", "r²SCAN single point, 30 runs (50 atoms): from 4 s to 20 s (both of those: 9 k-points) on 16 vCPUs, summing to 6.0 min.", "r²SCAN DFPT permittivity and Born charges with their ground state (10 atoms, 98 k-points, further k-points of its own for the field's response): 11 s on 16 vCPUs (Intel Xeon).", "phono3py and FourPhonon, phonon Boltzmann transport with three-phonon scattering and randomly sampled four-phonon processes, after a fit of force constants to given forces (10 atoms, 1,089 three-phonon q-points): 5.4 min on 16 vCPUs (AMD EPYC).", "Together these used 6.2 vCPU-hours."]}}